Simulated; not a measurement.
{"formula": "NiBi3", "space_group": "Pnma", "property": "dilute substitutional solute", "of": {"solute": "Mn"}, "method": {"name": "r²SCAN+rVV10 supercell, relaxed in a fixed cell and corrected for its strain", "program": "dft", "known_error": "In pure non-magnetic metals, plain r²SCAN missed 22 measured heats of solution by 0.13 eV on average and up to 0.5, 32 changes of volume by 0.6 Å³ and up to 3.8, with transition metals' the worst, and 18 bindings with a vacancy by 0.07 eV and up to 0.2, and all three heats at saturation were 0.3 to 0.7 eV too high; no compound was checked."}, "notes": ["One atom of Mn took the place of one of Bi or Ni in a supercell of 48 atoms that repeats every 9.8 Å, and the atoms were relaxed in the fixed cell. Each of four unlike sites was calculated.", "An element's sites are numbered in the order in which the structure lists them.", "The values leave out spin–orbit coupling."], "structure": {"cell": {"a": 8.84, "b": 4.139, "c": 11.42}, "sites": [["Ni", "4c", 0.0901, 0.25, 0.0176], ["Bi", "4c", 0.3061, 0.25, 0.3873], ["Bi", "4c", 0.3828, 0.25, 0.083], ["Bi", "4c", 0.4044, 0.25, 0.6736]], "relaxed_in": "r²SCAN+rVV10", "starting_structure": "a calculated one from the Materials Project"}, "values": {"replaces": "Bi", "site": ["Bi", "4c", 0.3061, 0.25, 0.3873], "heat_of_solution_from_its_element_eV": 0.13, "chemical_potential_of_the_replaced_atom_for_that_heat_from_its_element_eV": 0.0, "heat_of_solution_at_saturation_eV": 0.92, "change_of_volume_Å3_per_solute_atom": -4.4, "solute_moment_μB": 4.2}, "ground_state": {"method": "r²SCAN+rVV10", "program": "dft", "energy_above_hull_meV_per_atom": 13, "magnetic_order": "none"}, "notes_on_the_results": {"notes": ["Its heat of solution on Bi1 is 0.13 eV, counted from antiferromagnetic δ-Mn (space group Im-3m, lower in r²SCAN+rVV10 than its usual form). That is for the growth of the host that favours the solute most, with a chemical potential, counted from the element at 0 K, of 0.00 eV for Bi, in equilibrium with elemental Bi. The heat would be 0.19 eV on Bi3, 0.42 eV on Ni and 0.98 eV on Bi2, in the growth that favours each. At saturation the heat on Bi1 is 0.92 eV, with chemical potentials, counted from the elements at 0 K, of −0.80 eV for Mn and 0.00 eV for Bi, in equilibrium with elemental Bi, solid NiBi₂ (structure by analogy) and solid MnNi₃ from the Materials Project. That heat depends on how stable solid NiBi₂ really is, for which only a predicted structure was used. The higher the heat at saturation, the less dissolves.", "With the Mn on Bi1, relaxing moves the nearest atoms: 3 Ni by 0.04 Å outwards on average. The Mn ends 0.17 Å off the site, and as nearest neighbours has 3 Ni at 2.63 to 2.67 Å and 5 Bi at 3.03 to 3.12 Å. By the cell's stress and the host's bulk modulus, each atom of Mn would shrink the crystal by 4.4 Å³, or 17% of a mean atom's volume. The Mn has a moment of 4.17 μB. A real solute's may fluctuate or be screened, which this calculation can't show, and its size and heat depend on it. The cell has a net moment of 4.36 μB, along the solute's. The host's largest moments, up to 0.10 μB, are on 1 Ni at 2.7 Å from the solute's site.", "On Bi3 the Mn would change the volume by −3.1 Å³, has a moment of 4.16 μB, and has 3 Ni at 2.59 to 2.64 Å and 3 Bi at 2.97 to 3.09 Å. On Ni it would change the volume by +5.0 Å³, has a moment of 3.51 μB, and has 2 Ni at 2.75 to 2.78 Å and 7 Bi at 2.79 to 2.93 Å. On Bi2 it would change the volume by +0.2 Å³, ends 1.91 Å off the site, has a moment of 3.98 μB, and has 6 Bi at 2.76 to 3.03 Å.", "No site between the atoms was calculated. Each cell was relaxed again after the Mn had been pushed 0.3 Å off its place, so that no symmetry could hold it. That gained no more than 0.02 eV. A lower form may still have been missed. Zero-point motion and the entropy of vibrations are left out."]}, "run_times": {"this_property": ["Choice of a supercell: 3 s on 16 vCPUs (AMD EPYC).", "r²SCAN+rVV10 single point (16 atoms, 360 k-points): 61 s on 16 vCPUs (AMD EPYC).", "r²SCAN+rVV10 single point, 14 runs: from 73 s (48 atoms, 18 k-points, spin-polarised) to 13 min (48 atoms, 120 k-points, spin-polarised) on 16 vCPUs, summing to 58 min.", "r²SCAN+rVV10 relaxation in a fixed cell, 16 runs (48 atoms, 18 k-points): from 70 s (5 steps) to 7.7 min (16 steps) on 16 vCPUs, summing to 57 min.", "Together these used 31 vCPU-hours.", "Its runs, timed or not, include those on the perfect crystal, but not any shared ones behind its elements' energies and its competing phases."]}}